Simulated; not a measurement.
{"formula": "AmCm3(PO4)4", "space_group": "Cm", "property": "Bader charges", "method": {"name": "r²SCAN, with Bader's analysis of the density", "program": "our DFT code", "known_error": "In our tests on over 100 crystals, our DFT code's and VASP's mean charges of an element differed by 0.01 e in the median, and by about 0.3 e at most, in perchlorates, where our DFT code's match a calculation with all the electrons."}, "notes": ["A Bader charge is not an oxidation state: in a salt it's usually smaller, and in an alloy it also counts how the atoms share the space.", "Our own script averages the atoms' charges, and gives any maximum of the density on a bond between two like atoms of a non-metal or metalloid to those atoms.", "The values leave out spin–orbit coupling.", "The remaining notes are on the crystal's structure and ground state.", "Nearly all the compounds of Am and Cm from which the hull is built are copies of like elements' compounds, so a missing competing phase is likelier than usual.", "A partly filled 5f shell has several states in r²SCAN, and a calculation can end in one that is up to 0.1 eV per atom above the lowest, with another gap and another ranking of the magnetic orders. In our tests against measurement, r²SCAN bound trivalent americium too weakly, by about 0.8 eV for each Am atom, and tetravalent by 0.4. So it can make americium divalent where it really isn't.", "The ground state's moments on americium are the spins alone, without the orbital moments that spin–orbit coupling brings. In trivalent americium, the usual kind, the orbital moment cancels the spin, so americium may really have no moment.", "r²SCAN puts the filled 5f levels of americium too high and the empty ones too low, so the real gap may be much wider than r²SCAN's, as it was by 1.5 to 2 eV in our tests of three dioxides.", "The ground state's band edges weren't searched for again with spin–orbit coupling, so its gap with that may be too wide. The ground state's two gaps alone don't show whether spin–orbit coupling has inverted the bands.", "With spin–orbit coupling a gap in r²SCAN is usually too narrow, unless the bands are inverted, so it needn't be nearer the real one than the gap without.", "r²SCAN can choose the wrong magnetic order, or give one to a crystal that really has none."], "caution": "The crystal's structure or ground state is in some doubt; see the notes after the results.", "values": {"mean_charges_e": {"Am": 2.25, "Cm": 2.26, "P": 3.88, "O": -1.53}, "mean_basin_volumes_Å3": {"Am": 16.8, "Cm": 16.4, "P": 2.8, "O": 14.7}}, "structure": {"cell": {"a": 9.417, "b": 7.084, "c": 9.418, "beta": 97.54}, "sites": [["Am", "2a", 0.0004, 0, 0.0003], ["Cm", "2a", 0.1253, 0, 0.6253], ["Cm", "2a", 0.5001, 0, 0.5003], ["Cm", "2a", 0.6253, 0, 0.1254], ["P", "2a", 0.2505, 0, 0.2506], ["P", "2a", 0.3758, 0, 0.8749], ["P", "2a", 0.7499, 0, 0.7499], ["P", "2a", 0.8748, 0, 0.3757], ["O", "2a", 0.2133, 0, 0.8835], ["O", "2a", 0.2411, 0, 0.413], ["O", "2a", 0.3849, 0, 0.7124], ["O", "2a", 0.4129, 0, 0.2413], ["O", "2a", 0.7123, 0, 0.3849], ["O", "2a", 0.7408, 0, 0.9124], ["O", "2a", 0.8834, 0, 0.2132], ["O", "2a", 0.9124, 0, 0.7408], ["O", "4b", 0.1733, 0.3283, 0.6733], ["O", "4b", 0.1738, 0.1715, 0.1739], ["O", "4b", 0.4524, 0.1712, 0.9519], ["O", "4b", 0.4516, 0.3284, 0.4522]], "relaxed_in": "r²SCAN", "starting_structure": "a guess, made by putting other elements into another crystal's structure, with its cell estimated from like compounds, by learned potentials and a fit to DFT's volumes"}, "ground_state": {"method": "r²SCAN", "program": "our DFT code", "energy_above_hull_meV_per_atom": 14, "magnetic_order": "ferrimagnetic"}, "notes_on_the_results": {"notes": ["The remaining notes are on the crystal's structure and ground state.", "Its opposed Am and Cm moments are equal, as in an antiferromagnet, and it counts as ferrimagnetic only because the cell that was calculated lacks the symmetry that relates their sites in the structure that is given.", "In its magnetic order, a distortion shifts atoms by up to 0.02 Å, which is averaged out in the structure that is given."]}, "run_times": {"this_property": ["Our DFT code, r²SCAN single point with Bader charges (48 atoms, 64 k-points, spin-polarised): 15 min on 16 vCPUs (Intel Xeon)."]}}